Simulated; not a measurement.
{"formula": "Ba5SrAu3", "space_group": "P2/m", "property": "Bader charges", "method": {"name": "r²SCAN, with Bader's analysis of the density", "program": "our DFT code", "known_error": "In our tests on over 100 crystals, our DFT code's and VASP's mean charges of an element differed by 0.01 e in the median, and by about 0.3 e at most, in perchlorates, where our DFT code's match a calculation with all the electrons."}, "notes": ["Sites are numbered by element in the order of the structure's list, and are given only where an element's atoms differ by 0.05 e or more.", "A Bader charge is not an oxidation state: in a salt it's usually smaller, and in an alloy it also counts how the atoms share the space.", "Our own script averages the atoms' charges, and gives any maximum of the density on a bond between two like atoms of a non-metal or metalloid to those atoms.", "Electrons between the atoms, as in an electride, count as an atom's unless the density has a maximum there.", "The values leave out spin–orbit coupling."], "structure": {"cell": {"a": 7.66, "b": 4.793, "c": 23.536, "beta": 90.67}, "sites": [["Ba", "2m", 0.2711, 0, 0.8901], ["Ba", "2m", 0.2847, 0, 0.231], ["Ba", "2m", 0.2893, 0, 0.5652], ["Ba", "2n", 0.206, 0.5, 0.3963], ["Ba", "2n", 0.2271, 0.5, 0.0601], ["Sr", "2n", 0.2191, 0.5, 0.7277], ["Au", "1a", 0, 0, 0], ["Au", "1h", 0.5, 0.5, 0.5], ["Au", "2m", 0.013, 0, 0.67], ["Au", "2n", 0.4936, 0.5, 0.8302]], "relaxed_in": "r²SCAN", "starting_structure": "a calculated one from the Alexandria database"}, "values": {"mean_charges_e": {"Ba": 0.96, "Sr": 0.99, "Au": -1.93}, "charges_of_unlike_sites_e": {"Ba1": 0.97, "Ba2": 1.0, "Ba3": 0.94, "Ba4": 0.96, "Ba5": 0.93, "Au1": -1.86, "Au2": -1.82, "Au3": -2.02, "Au4": -1.93}, "mean_basin_volumes_Å3": {"Ba": 44.0, "Sr": 38.2, "Au": 57.9}}, "ground_state": {"method": "r²SCAN", "program": "our DFT code", "energy_above_hull_meV_per_atom": 0, "magnetic_order": "none"}, "run_times": {"this_property": ["Our DFT code, r²SCAN single point with Bader charges (18 atoms, 126 k-points): 45 s on 16 vCPUs (AMD EPYC)."]}}